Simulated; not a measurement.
{"formula": "FeNb2O6", "space_group": "Pbcn", "property": "electric field gradients and quadrupole couplings", "method": {"name": "r²SCAN+U (U = 2.5 eV on Fe)", "program": "dft", "known_error": "In our tests on 74 crystals, none a known magnet or with a U, 83 quadrupole couplings lay typically 10% from the measured ones, but small ones can be far off, and in four salts with nearly degenerate d orbitals Fe's Mössbauer splittings were mostly 1.6 to 3 times too large."}, "notes": ["The gradients are for atoms at rest. Vzz is the tensor's principal value of largest size. A coupling is the size of eQVzz/h, for the isotope's tabulated quadrupole moment Q (Stone, IAEA, INDC(NDS)-0833, 2021). A site's number counts its element's sites in the structure's order.", "The gradients are those of the magnetic state, whose order, uneven filling of the orbitals or slight distortion can give a site a gradient or an asymmetry that the structure's symmetry forbids. Where it makes a site's atoms differ, the largest is given. An NQR line leaves out the hyperfine field of that order, which would split it.", "The remaining notes are on the crystal's structure and ground state.", "In our tests on oxides, the gap in r²SCAN with a U missed measured ones by 0.5 eV on average, and was about as often too wide as too narrow.", "r²SCAN+U can choose the wrong magnetic order, or give one to a crystal that really has none."], "caution": "Some of these results are doubtful; see the notes after them.", "values": {"sites": {"Fe": {"Vzz_1e21_V_per_m2": 20.4, "asymmetry": 0.33}, "Nb": {"Vzz_1e21_V_per_m2": 7.12, "asymmetry": 0.18, "Vzz_axis": "at 42° to its shortest bond (to O)", "isotope": "93Nb", "quadrupole_coupling_size_MHz": 55.1, "highest_NQR_line_MHz": 9.15}, "O1": {"Vzz_1e21_V_per_m2": 1.64, "asymmetry": 0.58, "isotope": "17O", "quadrupole_coupling_size_MHz": 1.01, "highest_NQR_line_MHz": 0.288}, "O2": {"Vzz_1e21_V_per_m2": -2.7, "asymmetry": 0.86, "isotope": "17O", "quadrupole_coupling_size_MHz": 1.67, "highest_NQR_line_MHz": 0.453}, "O3": {"Vzz_1e21_V_per_m2": -3.19, "asymmetry": 0.6, "isotope": "17O", "quadrupole_coupling_size_MHz": 1.98, "highest_NQR_line_MHz": 0.558}}}, "structure": {"cell": {"a": 14.284, "b": 5.765, "c": 5.051}, "sites": [["Fe", "4c", 0, 0.168, 0.25], ["Nb", "8d", 0.1607, 0.3171, 0.7453], ["O", "8d", 0.0807, 0.1155, 0.8985], ["O", "8d", 0.0966, 0.3987, 0.4234], ["O", "8d", 0.2444, 0.3736, 0.0724]], "relaxed_in": "r²SCAN+U (U = 2.5 eV on Fe)", "starting_structure": "a measured one from the Crystallography Open Database"}, "ground_state": {"method": "r²SCAN+U", "program": "dft", "energy_above_hull_meV_per_atom": 0, "magnetic_order": "antiferromagnetic", "kind_of_order_is_decided_in_this_method": false}, "notes_on_the_results": {"notes": ["By Löwdin's projections, Nb's d orbitals hold 3.03 electrons, and dxy + dx²−y² − (dxz + dyz)/2 − dz² is +0.02, with z along the axis of Vzz. These counts move charge from anions to cations, so they compare only between sites with like neighbours, and to about 0.03 electron. A positive imbalance makes Vzz more positive, but uneven p orbitals, which aren't counted, often outweigh it.", "Where the asymmetry is near 1, Vzz's sign and axis say little.", "The remaining notes are on the crystal's structure and ground state.", "The magnetic order is undecided, since the lowest states are too close to rank with confidence.", "The gap depends on the order: in r²SCAN+U and on the same k-points, another state, with a net moment of 4.0 μB per formula unit, has a gap that is 0.11 eV narrower.", "The electrons with a U may settle in several states, and this is the lowest that a search found in this cell."]}, "run_times": {"this_property": ["r²SCAN+U single point with electric field gradients (36 atoms, 100 k-points, spin-polarised): 68 s on 16 vCPUs (AMD EPYC).", "r²SCAN+U single point (36 atoms, 100 k-points, spin-polarised): 73 s on 16 vCPUs (AMD EPYC).", "Together these used 38 vCPU-minutes."]}}